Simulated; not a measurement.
{"formula": "Ca6Al2NF", "space_group": "Fm-3m", "property": "magnetic moments under pressure", "method": {"name": "r²SCAN, from cells of slightly less and more volume with the shape and atoms relaxed, at 0 K", "program": "dft", "known_error": "In our tests of r²SCAN on three strongly magnetic metals, the net moment's fall with pressure was within 12% of the measured one in two of them, but three times too small in YFe₂, and in 29 crystals whose d ln m/d ln V was 1 or more, another meta-GGA found no magnetic order in half, and typically differed by a factor of two in the rest."}, "notes": ["The remaining notes are on the crystal's structure and ground state.", "r²SCAN can give a metal moments that are too large, or that the real one lacks, and can choose the wrong order."], "caution": "The crystal's structure or ground state is in some doubt; see the notes after the results.", "structure": {"cell": {"a": 9.806}, "sites": [["Ca", "24e", 0.2409, 0, 0], ["Al", "8c", 0.25, 0.25, 0.25], ["N", "4a", 0, 0, 0], ["F", "4b", 0.5, 0.5, 0.5]], "relaxed_in": "r²SCAN", "starting_structure": "a calculated one from the Alexandria database"}, "values": {"log_moment_slope_with_log_volume": 0.2, "hydrostatic_bulk_modulus_GPa": 45.2}, "ground_state": {"method": "r²SCAN", "program": "dft", "energy_above_hull_meV_per_atom": 1, "magnetic_order": "ferromagnetic", "kind_of_order_is_decided_in_this_method": false}, "notes_on_the_results": {"notes": ["With 2% less and more volume (steps of 0.02 in ln V), and the shape and atoms relaxed, in the same magnetic order, the pressure changes by +0.94 and −0.86 GPa, which is a bulk modulus of 45.2 GPa.", "The integral of the spin density's size, which is 0.07 μB per atom, changes by −0.38% when squeezed and by +0.40% when stretched, so d ln m/d ln V is 0.20. The net moment changes by −0.002 and +0.002 μB per formula unit.", "The remaining notes are on the crystal's structure and ground state.", "The magnetic order is undecided, since a rougher run with opposed spins, which are slight within the atomic spheres, ended near or below parallel spins and wasn't followed up."]}, "run_times": {"this_property": ["r²SCAN relaxation in a fixed cell, 3 runs (10 atoms, 7×7×7 k-mesh, spin-polarised): from 8 s (2 steps) to 15 s (3 steps) on 16 vCPUs (AMD EPYC), summing to 35 s."]}}